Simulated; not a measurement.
{"formula": "CrMnIr4Ga2", "space_group": "P4/mmm", "property": "electric field gradients and quadrupole couplings", "method": {"name": "r²SCAN", "program": "dft", "known_error": "These runs use the DFT code's usual PAW data, as the ground state did."}, "notes": ["The gradients are for atoms at rest. Vzz is the tensor's principal value of largest size. A coupling is the size of eQVzz/h, for the isotope's tabulated quadrupole moment Q (Stone, IAEA, INDC(NDS)-0833, 2021). A site's number counts its element's sites in the structure's order.", "Spin–orbit coupling is left out, which can move the gradients at and beside Ir. In our tests it moved some heavy elements' by next to nothing, and Bi's in Bi₂Se₃ by over half.", "The remaining notes are on the crystal's structure and ground state.", "r²SCAN can give a metal moments that are too large, or that the real one lacks, and can choose the wrong order."], "caution": "Some of these results are doubtful; see the notes after them.", "values": {"sites": {"Cr": {"Vzz_1e21_V_per_m2": 1.59, "asymmetry": 0.11, "isotope": "53Cr", "quadrupole_coupling_size_MHz": 5.76, "highest_NQR_line_MHz": 2.88}, "Mn": {"Vzz_1e21_V_per_m2": 0.06, "asymmetry": 0.41, "isotope": "55Mn", "quadrupole_coupling_size_MHz": 0.506, "highest_NQR_line_MHz": 0.147}, "Ir": {"Vzz_1e21_V_per_m2": 5.07, "asymmetry": 0.54, "isotope": "191Ir", "quadrupole_coupling_size_MHz": 100, "highest_NQR_line_MHz": 52.4}, "Ga1": {"Vzz_1e21_V_per_m2": 0.29, "asymmetry": 0.39, "isotope": "69Ga", "quadrupole_coupling_size_MHz": 1.19, "highest_NQR_line_MHz": 0.611}, "Ga2": {"Vzz_1e21_V_per_m2": 0.21, "asymmetry": 0.37, "isotope": "69Ga", "quadrupole_coupling_size_MHz": 0.889, "highest_NQR_line_MHz": 0.455}}}, "structure": {"cell": {"a": 4.266, "c": 6.074}, "sites": [["Cr", "1a", 0, 0, 0], ["Mn", "1d", 0.5, 0.5, 0.5], ["Ir", "4i", 0, 0.5, 0.2458], ["Ga", "1b", 0, 0, 0.5], ["Ga", "1c", 0.5, 0.5, 0]], "relaxed_in": "r²SCAN", "starting_structure": "a calculated one from the Open Quantum Materials Database"}, "ground_state": {"method": "r²SCAN", "program": "dft", "energy_above_hull_meV_per_atom": 0, "magnetic_order": "ferrimagnetic"}, "notes_on_the_results": {"notes": ["By Löwdin's projections in the DFT code, Ir's d orbitals hold 8.11 electrons, and dxy + dx²−y² − (dxz + dyz)/2 − dz² is +0.08, with z along the axis of Vzz. These counts move charge from anions to cations, so they compare only between sites with like neighbours, and to about 0.03 electron. A positive imbalance makes Vzz more positive, but uneven p orbitals, which aren't counted, often outweigh it.", "The gradient at Ir is less sure than the known error says.", "At Cr, Mn, Ga1 and Ga2, a coarser mesh of k-points may change the gradient by up to a quarter, or by 0.04 × 10²¹ V/m² where it is small.", "The gradients are those of the magnetic state, whose order, uneven filling of the orbitals or slight distortion can give a site a gradient or an asymmetry that the structure's symmetry forbids. Where it makes a site's atoms differ, the largest is given. Vzz runs from −4.45 to +5.07 at Ir, from −0.47 to +1.59 at Cr and from +0.16 to +0.29 at Ga1. An NQR line leaves out the hyperfine field of that order, which would split it.", "The remaining notes are on the crystal's structure and ground state.", "In its magnetic order, a distortion shifts atoms by up to 0.01 Å, which is averaged out in the structure that is given."]}, "run_times": {"this_property": ["r²SCAN single point with electric field gradients (32 atoms, 216 k-points, spin-polarised): 4.8 min on 16 vCPUs (Intel Xeon).", "r²SCAN single point with electric field gradients on a coarser k-mesh as a check (32 atoms, 128 k-points, spin-polarised): 4.2 min on 16 vCPUs (Intel Xeon).", "r²SCAN single point (32 atoms, 192 k-points, spin-polarised): 2.4 min on 16 vCPUs (AMD EPYC).", "Together these used 3.0 vCPU-hours."]}}